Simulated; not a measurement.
{"formula": "Ti4SnBi", "space_group": "C2/m", "property": "Mössbauer parameters", "of": {"nucleus": "119Sn"}, "method": {"name": "r²SCAN", "program": "dft", "known_error": "In our tests its isomer shifts missed 27 measured ones by 0.12 mm/s on average, and its splittings were typically a quarter off, and too large for tin(II)."}, "notes": ["The parameters are for atoms at rest. Velocities are for the γ ray of 23.87 keV. The splitting has the sign of eQVzz, for the excited level's tabulated quadrupole moment Q of −132 mb (Stone, IAEA, INDC(NDS)-0833, 2021).", "The hyperfine field rests on the calculated magnetic order, leaves out its orbital and dipolar parts, and isn't given as a value. At Sb in Pd₂MnSb it was 15% too large (Phys. Rev. C 13, OSTI 7362589).", "The isomer shift is against CaSnO₃ or SnO₂, from the density at the nucleus by a straight line that is fitted to the measured shifts of 27 sites. How well it ranks similar crystals hasn't been tested.", "Spin–orbit coupling is left out, which can move the gradients at and beside Sn and Bi. In our tests it moved some heavy elements' by next to nothing, and Bi's in Bi₂Se₃ by over half.", "The gradients are those of the magnetic state, whose order, uneven filling of the orbitals or slight distortion can give a site a gradient or an asymmetry that the structure's symmetry forbids."], "caution": "The crystal's structure or ground state is in some doubt; see the notes after the results.", "structure": {"cell": {"a": 9.667, "b": 3.549, "c": 7.065, "beta": 111.44}, "sites": [["Ti", "4i", 0.3309, 0, 0.1613], ["Ti", "4i", 0.3318, 0, 0.6701], ["Sn", "2a", 0, 0, 0], ["Bi", "2c", 0, 0, 0.5]], "relaxed_in": "r²SCAN", "starting_structure": "a calculated one from the Alexandria database"}, "values": {"sites": {"Sn": {"isomer_shift_mm_per_s": 1.67, "quadrupole_splitting_mm_per_s": 0.37, "Vzz_1e21_V_per_m2": -4.35, "asymmetry": 0.32, "Vzz_axis": "towards a neighbouring Ti", "contact_hyperfine_field_T": null}}}, "ground_state": {"method": "r²SCAN", "program": "dft", "energy_above_hull_meV_per_atom": 55, "magnetic_order": "ferromagnetic"}, "notes_on_the_results": {"notes": ["At Sn the calculation gives a contact hyperfine field of −14.0 T, counted as positive along the crystal's net spin moment.", "By Löwdin's projections, Sn's valence shell holds 1.40 s and 3.24 p electrons, of which the p orbital along the axis of Vzz holds 1.14 electrons, and the two across it 1.05 each on average. These counts move charge from anions to cations, so they compare only between sites with like neighbours, and to about 0.03 electron. In our tests an imbalance of under 0.2 electron followed the gradient poorly. In a few test crystals an s electron was worth about +3.6 mm/s of shift, and a p electron −0.4.", "The remaining notes are on the crystal's structure and ground state.", "DFT often gives a metal weak moments that the real one lacks, so this one's may not be real."]}, "run_times": {"this_property": ["r²SCAN single point with electric field gradients, 2 runs (6 atoms, spin-polarised): 61 s (1,728 k-points) and 1.8 min (3,840 k-points) on 16 vCPUs (AMD EPYC).", "r²SCAN single point (6 atoms, 864 k-points, spin-polarised): 47 s on 16 vCPUs (AMD EPYC).", "Together these used 57 vCPU-minutes."]}}